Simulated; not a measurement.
{"formula": "ScPtGa", "space_group": "Pnma", "property": "plasma frequency and Fermi velocity", "method": {"name": "r²SCAN", "program": "The DFT code and BoltzTraP2 26.3.1", "known_error": "In our tests on 28 metals, its plasma frequencies missed the measured ones by 13% in the median and were mostly too high, most of all in the magnets Fe and FeSn, at 1.7 and 2.6 times the measured."}, "notes": ["BoltzTraP2 interpolated the bands from 1144 irreducible k-points. The sums over the Fermi surface are at 300 K, without spin–orbit coupling. The plasma frequency is Drude's, unscreened. All electrons are taken to have one mean free path λ, which isn't calculated. Correlations that make electrons heavier are left out."], "values": {"plasma_frequency_eV": 4.65, "rms_fermi_velocity_1e5_m_per_s": 5.73, "resistivity_times_mean_free_path_1e-16_ohm_m2": 13.7, "lowest_plasma_frequency_eV": 3.68, "highest_plasma_frequency_eV": 5.51, "resistivity_times_mean_free_path_along_best_axis_1e-16_ohm_m2": 9.66, "resistivity_times_mean_free_path_along_worst_axis_1e-16_ohm_m2": 23.4}, "structure": {"cell": {"a": 6.357, "b": 4.335, "c": 7.514}, "sites": [["Sc", "4c", 0.0094, 0.25, 0.2082], ["Pt", "4c", 0.2681, 0.25, 0.9081], ["Ga", "4c", 0.1874, 0.25, 0.5789]], "relaxed_in": "r²SCAN", "starting_structure": "a calculated one from the Materials Project"}, "ground_state": {"method": "r²SCAN", "program": "dft", "energy_above_hull_meV_per_atom": 0, "magnetic_order": "none"}, "notes_on_the_results": {"notes": ["The plasma frequency is 5.51 eV along a, 4.57 along b and 3.68 along c, with a root mean square of 4.65.", "The resistivity times λ is 9.66 × 10⁻¹⁶ Ω m² along a, 13.6 along b and 23.4 along c, with a harmonic mean of 13.7."]}, "run_times": {"this_property": ["r²SCAN single point with band energies, 7 runs (12 atoms, 224 k-points): from 11 s (bands at 75 k-points) to 38 s (bands at 1,144 k-points) on 16 vCPUs (AMD EPYC), summing to 2.2 min.", "BoltzTraP2, band interpolation and Boltzmann transport, 4 runs (12 atoms, 8 bands): from 4 s (75 irreducible k-points) to 10 s (1,144 irreducible k-points) on 4 vCPUs (AMD EPYC), summing to 26 s.", "Together these used 37 vCPU-minutes."]}}